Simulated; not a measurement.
{"formula": "HfNb5Mo4", "space_group": "P4/mmm", "property": "plasma frequency and Fermi velocity", "method": {"name": "r²SCAN", "program": "The DFT code and BoltzTraP2 26.3.1", "known_error": "In our tests on 28 metals, its plasma frequencies missed the measured ones by 13% in the median and were mostly too high, most of all in the magnets Fe and FeSn, at 1.7 and 2.6 times the measured."}, "notes": ["BoltzTraP2 interpolated the bands from 795 irreducible k-points. The sums over the Fermi surface are at 300 K, without spin–orbit coupling. The plasma frequency is Drude's, unscreened. All electrons are taken to have one mean free path λ, which isn't calculated. Correlations that make electrons heavier are left out."], "structure": {"cell": {"a": 3.236, "c": 16.535}, "sites": [["Hf", "1a", 0, 0, 0], ["Nb", "1d", 0.5, 0.5, 0.5], ["Nb", "2h", 0.5, 0.5, 0.1161], ["Nb", "2h", 0.5, 0.5, 0.3066], ["Mo", "2g", 0, 0, 0.2074], ["Mo", "2g", 0, 0, 0.4033]], "relaxed_in": "r²SCAN", "starting_structure": "a calculated one from the Alexandria database"}, "values": {"plasma_frequency_eV": 5.76, "rms_fermi_velocity_1e5_m_per_s": 4.78, "resistivity_times_mean_free_path_1e-16_ohm_m2": 7.94, "lowest_plasma_frequency_eV": 4.21, "highest_plasma_frequency_eV": 6.39, "resistivity_times_mean_free_path_along_best_axis_1e-16_ohm_m2": 6.32, "resistivity_times_mean_free_path_along_worst_axis_1e-16_ohm_m2": 16.2}, "ground_state": {"method": "r²SCAN", "program": "dft", "energy_above_hull_meV_per_atom": 38, "magnetic_order": "none"}, "notes_on_the_results": {"notes": ["The plasma frequency is 6.39 eV in the ab plane and 4.21 along c, with a root mean square of 5.76. On their own k-mesh, these sums have 0.96 states per eV and atom at the Fermi level.", "The resistivity times λ is 6.32 × 10⁻¹⁶ Ω m² in the ab plane and 16.2 along c, with a harmonic mean of 7.94."]}, "run_times": {"this_property": ["r²SCAN single point with band energies (10 atoms, 288 k-points, bands at 56 k-points): 22 s on 4 vCPUs (AMD EPYC).", "r²SCAN single point with band energies, 6 runs (10 atoms, 288 k-points): from 9 s (bands at 128 k-points) to 21 s (bands at 795 k-points) on 16 vCPUs (AMD EPYC), summing to 1.7 min.", "BoltzTraP2, band interpolation and Boltzmann transport, 4 runs (10 atoms, 15 bands): from 7 s (56 irreducible k-points) to 13 s (795 irreducible k-points) on 4 vCPUs (AMD EPYC), summing to 34 s.", "Together these used 31 vCPU-minutes."]}}